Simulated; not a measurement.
{"title": "First ligand exchange, on hydroxylated monoclinic HfO₂(-111), with 2.3 terminal OH, 2.3 bridging OH and 2.3 H₂O per nm²: Si₂Cl₆ binds at O–H and loses Cl as HCl", "sort": "first ligand exchange", "process": "Steps of this sort occur in a precursor's half-cycle of atomic layer deposition. These molecules and this surface are one of many combinations that were calculated for comparison, and need not be a working process.", "equation": "O–H* + Si₂Cl₆ → O–Si(SiCl₃)Cl₂* + HCl", "notation": "A star marks what is bound to the surface. SiCl₃ is trichlorosilyl.", "surface": "hydroxylated monoclinic HfO₂(-111), with 2.3 terminal OH, 2.3 bridging OH and 2.3 H₂O per nm²", "molecules": ["Si₂Cl₆, hexachlorodisilane (HCDS)", "HCl, hydrogen chloride"], "series": [{"series": "on several surfaces: Si₂Cl₆ binds at X–H and loses Cl as HCl", "what_changes": "the surface", "here": "hydroxylated monoclinic HfO₂(-111), with 2.3 terminal OH, 2.3 bridging OH and 2.3 H₂O per nm²"}, {"series": "on hydroxylated monoclinic HfO₂(-111), with 2.3 terminal OH, 2.3 bridging OH and 2.3 H₂O per nm²: a precursor of Si binds at O–H and loses Cl as HCl", "what_changes": "the rest of the precursor", "here": "Si₂Cl₆"}], "method": {"slab": "The slab was cut from the bulk crystal, with 3 trilayers, of which the lowest is held. Water was partly split on it, at places that were sought with the learned potential PET-MAD and ranked in r²SCAN+rVV10. Its back has the same ending, which is held too. The cell has r²SCAN+rVV10's own lattice constants. For this record DFT relaxed all but the 54 held atoms of the slab's 144 (Hf₃₆H₂₄O₈₄), in a periodic cell of 11.87 by 12.09 Å at 114° (1.31 nm²) that is 30 Å high. Any DFT that went into making the slab beforehand, as for its lattice constants, was done in our DFT code, another plane-wave PAW code.", "dft": "Plane-wave PAW DFT in VASP 6.6.1, with a cutoff of 500 eV, the Γ point alone, Gaussian smearing of 0.01 eV and a dipole correction. Each gas is one molecule in a box, at the same cutoff. The PAW datasets are VASP's Cl_h, H_GW, Hf_sv_GW, O_GW_new and Si, whose projectors are applied in real space on slabs. Structures were converged on r²SCAN+rVV10's own forces, to 0.03 eV/Å unless a doubt says otherwise, by our optimiser, in which a learned potential only chooses the next point. Each energy is then a single point from a fresh start, with its total moment held at a whole number. Where a closed shell on a slab had orbitals that polarise easily, or a narrow gap, a start with opposed moments was tried too, and a triplet if that won, if the gap was narrow or, in r²SCAN+rVV10, if one atom had filled and empty levels close together. A molecule with a small gap was tried at other total moments. Other methods began from r²SCAN+rVV10's moments, and on a slab kept an open shell's total. The lowest state is given, and that search can miss a lower one. The values in HSE06-D3(BJ), rev-vdW-DF2 and RPBE are such single points on r²SCAN+rVV10's structures, and not those methods' own minima or saddles. RPBE has no dispersion term, so can put a state that dispersion binds, as it does a large adsorbed molecule, far too high. Short launches in RPBE start each run, seed its spins, and print the charges of r²SCAN+rVV10's orbitals, which they then hold still. Their energies and forces, of which VASP can warn, aren't used.", "search": "Paths were searched with the potential PET-MAD (PET-MAD-S 1.6, learned from r²SCAN without spin), with D3(BJ) added. From 20 choices of reacting atoms it relaxed 288 poses with the bonds half made, tried to climb from 33 of them to saddles, and drove the bonds from 20 other starts, and found 9 paths, repeats included. The choices were of these sorts: at an OH₂ bonded to one Hf, with that group's own hydrogen; at an OH bonded to one Hf, with that group's own hydrogen; at an OH bonded to two Hf, with that group's own hydrogen; at an OH₂ bonded to one Hf, with the proton of a neighbour, an OH bonded to one Hf; at an OH bonded to two Hf, with the proton of a neighbour, an OH bonded to one Hf; at an OH₂ bonded to one Hf, with the proton of a neighbour, an OH bonded to two Hf; at an OH bonded to one Hf, with the proton of a neighbour, an OH₂ bonded to one Hf; at an OH bonded to one Hf, with the proton of a neighbour, an OH bonded to two Hf. A second learned potential made 128 further searches for saddles and relaxed 200 poses of the adsorbed gas. 3 of the lowest paths were then tried in DFT. Each saddle has a negative curvature in DFT, and was followed down on both sides. A lower path, or another reaction altogether, may exist. Any barrier between the gas and the path's start wasn't searched for in DFT.", "zero_point_terms": "They are harmonic, from the vibrations of 12 atoms at and around the reacting bonds, with all the others held. Each is for r²SCAN+rVV10's own states, and needn't suit a method whose value is between others. DFT's are from central differences of 0.03 Å, which soften the turning of an X–H, so that a free H₂'s or HF's reads up to about 200i cm⁻¹. "}, "known_errors": ["This sort of step missed our check against measurements. Against 4 measured apparent activation energies, of silanes with silica's OH and of water with Al–CH₃, with zero-point terms added, r²SCAN+rVV10 was off by 0.27 eV on average (31% of their mean size), and too low in 2. On the same structures the error was 0.26 eV (30%) in HSE06-D3(BJ), 0.28 eV (33%) in rev-vdW-DF2, 0.48 eV (56%) in RPBE. Of 5 differences over 0.3 eV between those cases, r²SCAN+rVV10 had the right sign in 3, and was off by 0.45 eV (55%) on average. One reference was measured in supercritical CO₂, and one is our slope through two measured rates. No barrier of a metal precursor, or on a nitride, was checked. As a rough test of energies, one molecule's ligand exchanges in r²SCAN+rVV10 released this share of a whole cycle's measured heat, which includes the film's condensation: 72% for Al₂O₃. These checks, and any counts of repeated searches, are from calculations in our DFT code, another code. On our DFT code's structures for 81 cases, VASP's barriers and energies differed from that code's by a mean 0.016 eV in r²SCAN+rVV10 (1.4% of their mean size), by 0.009 eV or less in HSE06-D3(BJ) and RPBE (under 1%), and by 0.031 eV in rev-vdW-DF2 (3%). In the 38 quickest of 64 cases that were repeated whole, r²SCAN+rVV10's values differed by a median 0.013 eV (1%). But three of those searches ended with another path or site, and had values up to fourfold, or 1.5 eV, apart.", "In 97 random steps of this kind, searched with one potential, a second search with twice the tries found a path more than 0.1 eV lower, or one with no barrier, in 16, where barriers averaged 0.9 eV. Three slower ones hadn't ended, and neither search can find a mechanism that wasn't among its routes.", "In our DFT code, a finer k-mesh moved barriers and reaction energies by under 0.01 eV on average (under 1%), and by 0.17 eV at most.", "Energies are electronic ones, extrapolated to no smearing, with no zero-point, thermal or entropy terms and no spin–orbit coupling. They hold for this slab and coverage, and the slab's size wasn't varied for this case."], "doubts": ["Some of these results are doubtful; see the notes after them."], "reacting_bonds": {"site_and_mechanism": "at an OH₂ bonded to one Hf, with that group's own hydrogen", "bonds_to_form": ["H139–Cl151", "Si145–O133"], "bonds_to_break": ["O133–H139", "Si145–Cl151"]}, "outcome": "Two saddles were found on the path. The path's largest rise is from intermediate 2 to the products apart.", "values": [{"quantity": "barrier, for a part of the step", "definition": "The energy of saddle 2 less that of intermediate 2. It's the path's largest rise from a minimum to a later saddle. In RPBE, another of the path's saddles or minima gives a larger value, which is the one given.", "eV": {"r²SCAN+rVV10": 0.32, "HSE06-D3(BJ)": 0.38, "rev-vdW-DF2": 0.26, "RPBE": 0.35}, "agreement": "The slab's 3 methods with dispersion span 0.12 eV, or 38% of r²SCAN+rVV10's value.", "zero_point_term_to_add_eV": {"r²SCAN+rVV10": -0.12}}, {"quantity": "saddle's energy from the gas, for a part of the step", "definition": "The energy of saddle 1 less that of the reactants apart. It's negative where the saddle lies below the gas's level.", "eV": {"r²SCAN+rVV10": -0.47, "HSE06-D3(BJ)": -0.62, "rev-vdW-DF2": -0.34, "RPBE": 0.84}, "agreement": "The slab's 3 methods with dispersion agree on the sign, and span 0.28 eV, or 60% of r²SCAN+rVV10's value. RPBE, without dispersion, has the opposite sign to r²SCAN+rVV10.", "zero_point_term_to_add_eV": {"r²SCAN+rVV10": -0.03}}, {"quantity": "reverse barrier, for a part of the step, out of an earlier well", "definition": "The energy of saddle 1 less that of intermediate 2. It's the largest such rise on the way back from the path's end. Intermediate 2 comes before the step's own change is complete, and from the path's end back to it the largest rise is only 0.06 eV in r²SCAN+rVV10.", "eV": {"r²SCAN+rVV10": 1.13, "HSE06-D3(BJ)": 1.15, "rev-vdW-DF2": 0.96, "RPBE": 0.75}, "agreement": "The slab's 3 methods with dispersion span 0.19 eV, or 17% of r²SCAN+rVV10's value.", "zero_point_term_to_add_eV": {"r²SCAN+rVV10": -0.05}}, {"quantity": "largest rise", "definition": "Each method's own largest rise from one state to a later one, between the reactants and the products, among the states that it calculated. In r²SCAN+rVV10 it's from intermediate 2 to the products apart.", "eV": {"r²SCAN+rVV10": 0.85, "HSE06-D3(BJ)": 0.85, "rev-vdW-DF2": 0.71, "RPBE": 0.84}, "agreement": "The slab's 3 methods with dispersion span 0.14 eV, or 16% of r²SCAN+rVV10's value.", "zero_point_term_to_add_eV": {"r²SCAN+rVV10": -0.13}}, {"quantity": "adsorption energy", "definition": "The energy of intermediate 1 less that of the reactants apart. It's negative where the gas binds. In that state O133–Si145 formed already, though none of the step's bonds has parted. The value includes a change of the surface's own, in which O133–H136 parted. Only places near the reacting sites were searched.", "eV": {"r²SCAN+rVV10": -0.92, "HSE06-D3(BJ)": -1.11, "rev-vdW-DF2": -0.73, "RPBE": 0.76}, "agreement": "The slab's 3 methods with dispersion agree on the sign, and span 0.38 eV, or 41% of r²SCAN+rVV10's value. RPBE, without dispersion, has the opposite sign to r²SCAN+rVV10.", "zero_point_term_to_add_eV": {"r²SCAN+rVV10": 0.03}}, {"quantity": "reaction energy", "definition": "The energy of the products apart less that of the reactants apart. It's negative where the step releases energy. The surface after was relaxed from this path's end, and may not be in its lowest form.", "eV": {"r²SCAN+rVV10": -0.74, "HSE06-D3(BJ)": -0.92, "rev-vdW-DF2": -0.59, "RPBE": 0.24}, "agreement": "The slab's 3 methods with dispersion agree on the sign, and span 0.33 eV, or 45% of r²SCAN+rVV10's value. RPBE, without dispersion, has the opposite sign to r²SCAN+rVV10.", "zero_point_term_to_add_eV": {"r²SCAN+rVV10": -0.12}}, {"quantity": "reaction energy to the lowest product found", "definition": "The same equation's energy, to the lowest product of a separate search over sites and conformers, which a learned potential proposed and DFT relaxed. No path to that product was calculated. This case's series take this value. Its route or site, before it relaxed: at an OH bonded to one Hf, with the proton of a neighbour, an OH bonded to two Hf. In it O125 is bonded to Si145, Hf102 and Hf115; O130 is bonded to H142, Si145 and Hf103; Si145 is bonded to O125, O130, Cl152, Si147 and Cl150. It's the lower of the two in r²SCAN+rVV10, but in RPBE the product of the plain reaction energy lies lower.", "eV": {"r²SCAN+rVV10": -0.92, "HSE06-D3(BJ)": -1.18, "rev-vdW-DF2": -0.74, "RPBE": 0.66}, "agreement": "The slab's 3 methods with dispersion agree on the sign, and span 0.44 eV, or 48% of r²SCAN+rVV10's value. RPBE, without dispersion, has the opposite sign to r²SCAN+rVV10."}, {"quantity": "reaction energy before anything leaves", "definition": "The energy of the path's end less that of the reactants apart.", "eV": {"r²SCAN+rVV10": -1.33, "HSE06-D3(BJ)": -1.49, "rev-vdW-DF2": -1.11, "RPBE": 0.29}, "agreement": "The slab's 3 methods with dispersion agree on the sign, and span 0.38 eV, or 29% of r²SCAN+rVV10's value. RPBE, without dispersion, has the opposite sign to r²SCAN+rVV10.", "zero_point_term_to_add_eV": {"r²SCAN+rVV10": -0.07}}, {"quantity": "desorption energy of what leaves", "definition": "The energy of the products apart less that of the path's end. It includes the surface's relaxation afterwards, and no barrier to it was searched for.", "eV": {"r²SCAN+rVV10": 0.59, "HSE06-D3(BJ)": 0.57, "rev-vdW-DF2": 0.51, "RPBE": -0.05}, "agreement": "The slab's 3 methods with dispersion agree on the sign, and span 0.08 eV, or 14% of r²SCAN+rVV10's value. RPBE, without dispersion, has the opposite sign to r²SCAN+rVV10.", "zero_point_term_to_add_eV": {"r²SCAN+rVV10": -0.04}}], "notes": ["Where two minima follow each other on the path, the saddle between them wasn't located. They can differ in conformation or in bonding.", "No rate is given, since the barrier or the vibrations that were calculated don't support one.", "HSE06-D3(BJ)'s exact exchange is on VASP's coarser grid (PRECFOCK = Fast). "], "states": {"about": "All of these are r²SCAN+rVV10's, unless a key names another method. An atom's number is its place in the cell, and a bonded neighbour is any atom within about 1.3 times the sum of the covalent radii, which at a saddle can be a mere contact. Energies count from the surface before the step, with any arriving gas far away. An imaginary wavenumber is from DFT's curvature along a direction that the optimiser's model gave, so its size is roughly a lower limit. Stiff vibrations are the harmonic ones above 1300 cm⁻¹, of the atoms around the reacting bonds alone. A slab's gap and edges are those of the whole thin slab at its k-points, surface states and underside included, so they aren't the material's own. Where a molecule has no bound empty level, its LUMO is a state of its box. The dipole is the whole cell's, and is positive where its positive end is on top. Bader's charges are from VASP's smooth valence density, in basins that critic2 found, and in tests lay up to 0.23 e from those of our DFT code (about 6% of Si's, and 10% of H's). Bader's charges are left out where their basins were doubtful, and on a slab with covalent bonds between like atoms, where their signs can mislead. Hirshfeld's are on another scale, and are usually several times smaller. ", "in_order": [{"state": "the surface before the step", "is": "a minimum", "lengths_Å": {"O133–H139": 0.97}, "stiff_vibrations_per_cm": [1654, 2876, 3714], "bonded_neighbours_Å": {"O133": "H139 0.97, H136 1.01, Hf114 2.28", "H139": "O133 0.97"}, "bader_charges_e": {"O133": -1.34, "H139": 0.67}, "hirshfeld_charges_e": {"O133": -0.24, "H139": 0.16}, "gap_eV": {"r²SCAN+rVV10": 4.82, "HSE06-D3(BJ)": 5.84}, "band_edges_from_the_vacuum_eV": {"r²SCAN+rVV10": {"highest_filled": -6.56, "lowest_empty": -1.74}, "HSE06-D3(BJ)": {"highest_filled": -7.3, "lowest_empty": -1.46}}, "dipole_e_Å": 0.0}, {"state": "the arriving gas", "is": "a molecule of Si₂Cl₆", "lengths_Å": {"Si145–Cl151": 2.03}, "bonded_neighbours_Å": {"Si145": "Cl152 2.03, Cl150 2.03, Cl151 2.03, Si147 2.33", "Cl151": "Si145 2.03"}, "hirshfeld_charges_e": {"Si145": 0.26, "Cl151": -0.09}, "homo_lumo_gap_eV": {"r²SCAN+rVV10": 6.09, "HSE06-D3(BJ)": 6.83}}, {"state": "the path's start", "is": "a minimum", "energy_eV": -0.64, "lengths_Å": {"H139–Cl151": 4.31, "Si145–O133": 3.38, "O133–H139": 0.97, "Si145–Cl151": 2.02}, "stiff_vibrations_per_cm": [1637, 2693, 3683], "bonded_neighbours_Å": {"O133": "H139 0.97, H136 1.02, Hf114 2.30", "H139": "O133 0.97", "Si145": "Cl151 2.02, Cl150 2.04, Cl152 2.04, Si147 2.36", "Cl151": "Si145 2.02"}, "bader_charges_e": {"O133": -1.35, "H139": 0.67, "Si145": 2.19, "Cl151": -0.72, "sum over the atoms from the gas": 0.0}, "hirshfeld_charges_e": {"O133": -0.24, "H139": 0.14, "Si145": 0.28, "Cl151": -0.02}, "gap_eV": {"r²SCAN+rVV10": 4.46, "HSE06-D3(BJ)": 5.45}, "dipole_e_Å": -0.03}, {"state": "saddle 1", "is": "a saddle", "energy_eV": -0.47, "lengths_Å": {"H139–Cl151": 3.3, "Si145–O133": 2.72, "O133–H139": 0.97, "Si145–Cl151": 2.03}, "angles_deg": {"O133–H139–Cl151": 69, "Si145–Cl151–H139": 67, "H139–O133–Si145": 107, "Cl151–Si145–O133": 80}, "stiff_vibrations_per_cm": [1467, 1897, 3713], "bonded_neighbours_Å": {"O133": "H139 0.97, Hf114 2.20", "H139": "O133 0.97", "Si145": "Cl151 2.03, Cl152 2.06, Cl150 2.06, Si147 2.36", "Cl151": "Si145 2.03"}, "bader_charges_e": {"O133": -1.32, "H139": 0.64, "Si145": 2.2, "Cl151": -0.73}, "hirshfeld_charges_e": {"O133": -0.33, "H139": 0.09, "Si145": 0.29, "Cl151": -0.02}, "gap_eV": {"r²SCAN+rVV10": 4.48, "HSE06-D3(BJ)": 5.46}, "dipole_e_Å": -0.16, "other_bonds_since_the_reactants": "O132–H136 formed, and O133–H136 parted"}, {"state": "intermediate 1", "is": "a minimum", "energy_eV": -0.92, "lengths_Å": {"H139–Cl151": 3.01, "Si145–O133": 1.82, "O133–H139": 0.97, "Si145–Cl151": 2.11}, "stiff_vibrations_per_cm": [3220, 3613], "bonded_neighbours_Å": {"O133": "H139 0.97, Si145 1.82, Hf114 2.36", "H139": "O133 0.97", "Si145": "O133 1.82, Cl151 2.11, Cl152 2.16, Cl150 2.17, Si147 2.36", "Cl151": "Si145 2.11"}, "bader_charges_e": {"O133": -1.46, "H139": 0.67, "Si145": 2.41, "Cl151": -0.74}, "hirshfeld_charges_e": {"O133": -0.26, "H139": 0.13, "Si145": 0.29, "Cl151": -0.04}, "gap_eV": {"r²SCAN+rVV10": 4.75, "HSE06-D3(BJ)": 5.68}, "dipole_e_Å": -0.55, "other_bonds_since_the_reactants": "Hf117–Cl152 and O132–H136 formed, and O133–H136 parted"}, {"state": "intermediate 2", "is": "a minimum", "energy_eV": -1.59, "lengths_Å": {"H139–Cl151": 2.31, "Si145–O133": 1.65, "O133–H139": 1.0, "Si145–Cl151": 4.0}, "stiff_vibrations_per_cm": [3174, 3564], "bonded_neighbours_Å": {"O133": "H139 1.00, Si145 1.65, Hf114 2.43", "H139": "O133 1.00", "Si145": "O133 1.65, Cl150 2.02, Cl152 2.04, Si147 2.34", "Cl151": "Hf116 2.62"}, "hirshfeld_charges_e": {"O133": -0.24, "H139": 0.12, "Si145": 0.35, "Cl151": -0.24}, "gap_eV": {"r²SCAN+rVV10": 4.4, "HSE06-D3(BJ)": 5.4}, "dipole_e_Å": 0.04, "other_bonds_since_the_reactants": "Hf116–Cl151 and O132–H136 formed, and O133–H136 parted"}, {"state": "saddle 2", "is": "a saddle", "energy_eV": -1.27, "lengths_Å": {"H139–Cl151": 1.43, "Si145–O133": 1.61, "O133–H139": 1.42, "Si145–Cl151": 3.51}, "angles_deg": {"O133–H139–Cl151": 171, "Si145–Cl151–H139": 31, "H139–O133–Si145": 105, "Cl151–Si145–O133": 53}, "stiff_vibrations_per_cm": [3290], "bonded_neighbours_Å": {"O133": "Si145 1.61, Hf114 2.32", "H139": "Cl151 1.43", "Si145": "O133 1.61, Cl150 2.04, Cl152 2.08, Si147 2.36", "Cl151": "H139 1.43"}, "hirshfeld_charges_e": {"O133": -0.31, "H139": 0.07, "Si145": 0.33, "Cl151": -0.1}, "gap_eV": {"r²SCAN+rVV10": 4.75, "HSE06-D3(BJ)": 5.76}, "dipole_e_Å": -0.17, "other_bonds_since_the_reactants": "Hf117–Cl152 and O132–H136 formed, and O133–H136 parted"}, {"state": "intermediate 3", "is": "a minimum", "energy_eV": -1.27, "lengths_Å": {"H139–Cl151": 1.36, "Si145–O133": 1.6, "O133–H139": 1.62, "Si145–Cl151": 3.59}, "other_bonds_since_the_reactants": "Hf117–Cl152 and O132–H136 formed, and O133–H136 parted"}, {"state": "the path's end", "is": "a minimum", "energy_eV": -1.33, "lengths_Å": {"H139–Cl151": 1.31, "Si145–O133": 1.59, "O133–H139": 2.09, "Si145–Cl151": 3.89}, "stiff_vibrations_per_cm": [2628, 3056], "bonded_neighbours_Å": {"O133": "Si145 1.59, Hf114 2.23", "H139": "Cl151 1.31", "Si145": "O133 1.59, Cl150 2.05, Cl152 2.10, Si147 2.36", "Cl151": "H139 1.31"}, "bader_charges_e": {"O133": -1.51, "H139": 0.38, "Si145": 2.42, "Cl151": -0.38}, "hirshfeld_charges_e": {"O133": -0.35, "H139": 0.09, "Si145": 0.32, "Cl151": -0.01}, "gap_eV": {"r²SCAN+rVV10": 4.83, "HSE06-D3(BJ)": 5.85}, "dipole_e_Å": -0.18, "other_bonds_since_the_reactants": "Hf117–Cl152 and O132–H136 formed, and O133–H136 parted"}, {"state": "the surface after the step", "is": "a minimum", "lengths_Å": {"Si145–O133": 1.58}, "stiff_vibrations_per_cm": [1309, 2926], "bonded_neighbours_Å": {"O133": "Si145 1.58, Hf114 2.20", "Si145": "O133 1.58, Cl150 2.05, Cl152 2.11, Si147 2.36"}, "bader_charges_e": {"O133": -1.5, "Si145": 2.46}, "hirshfeld_charges_e": {"O133": -0.36, "Si145": 0.33}, "gap_eV": {"r²SCAN+rVV10": 4.83, "HSE06-D3(BJ)": 5.85}, "band_edges_from_the_vacuum_eV": {"r²SCAN+rVV10": {"highest_filled": -6.77, "lowest_empty": -1.94}, "HSE06-D3(BJ)": {"highest_filled": -7.5, "lowest_empty": -1.65}}, "dipole_e_Å": -0.16, "other_bonds_since_the_reactants": "Hf117–Cl152 and O132–H136 formed, and O133–H136 parted"}, {"state": "the leaving gas", "is": "a molecule of HCl", "lengths_Å": {"H139–Cl151": 1.28}, "stiff_vibrations_per_cm": [2971], "bonded_neighbours_Å": {"H139": "Cl151 1.28", "Cl151": "H139 1.28"}, "bader_charges_e": {"H139": 0.29, "Cl151": -0.29}, "hirshfeld_charges_e": {"H139": 0.11, "Cl151": -0.11}, "homo_lumo_gap_eV": {"r²SCAN+rVV10": 7.8, "HSE06-D3(BJ)": 8.31}}]}, "structures": {"about": "Positions in Å of the reacting groups and the atoms that hold them, with the vacuum along +z. The slab is periodic in its plane, so two bonded atoms may be printed a cell apart. The minima and saddles are r²SCAN+rVV10's.", "the path's start": "Hf114 4.47 3.22 14.96; Hf117 4.33 -0.17 15.11; O133 5.17 3.20 17.16; H136 6.00 2.60 17.16; H139 5.51 4.11 17.24; Si145 3.61 1.73 19.77; Cl146 6.91 3.26 19.97; Si147 4.94 3.59 20.34; Cl148 4.34 5.30 19.40; Cl149 4.71 3.91 22.34; Cl150 3.11 0.77 21.50; Cl151 1.92 2.37 18.86; Cl152 4.56 0.34 18.60", "saddle 1": "Hf114 4.48 3.23 15.04; Hf117 4.33 -0.16 15.12; O133 5.09 3.14 17.15; H136 6.35 2.45 17.10; H139 5.32 4.06 17.34; Si145 4.00 2.11 19.42; Cl146 7.49 2.07 20.17; Si147 5.86 3.31 20.24; Cl148 6.32 5.06 19.29; Cl149 5.52 3.79 22.19; Cl150 3.29 1.27 21.17; Cl151 2.46 3.26 18.76; Cl152 4.40 0.42 18.32", "saddle 2": "Hf114 4.48 3.25 14.99; Hf117 4.33 -0.17 15.16; O133 4.83 3.25 17.28; H136 6.56 2.58 17.21; H139 4.79 4.59 17.75; Si145 4.16 2.39 18.46; Cl146 5.59 0.94 21.45; Si147 5.34 2.71 20.48; Cl148 7.21 3.45 20.03; Cl149 4.41 4.01 21.73; Cl150 2.20 2.83 18.83; Cl151 4.71 5.85 18.43; Cl152 4.29 0.33 18.14", "the path's end": "Hf114 4.48 3.25 15.02; Hf117 4.34 -0.17 15.15; O133 4.90 3.20 17.20; H136 6.52 2.62 17.15; H139 4.84 5.23 17.68; Si145 4.24 2.42 18.41; Cl146 6.09 1.02 21.22; Si147 5.52 2.77 20.36; Cl148 7.22 3.80 19.83; Cl149 4.52 3.89 21.72; Cl150 2.31 2.95 18.84; Cl151 4.55 6.29 18.39; Cl152 4.21 0.33 18.16"}, "notes_on_the_results": {"doubts": ["Si145–Cl151 parted between intermediate 1 and intermediate 2, where no saddle was located, so the saddles given are those of other parts of the step.", "By intermediate 1, O133–H136 parted too. The equation doesn't show that, and the energies include it.", "The barrier counts from a well 0.67 eV below the whole adsorbed gas, in which a ligand has passed to the surface (Hf116–Cl151 formed). It isn't that of a direct exchange."]}, "run_times": ["search for the step's paths with the learned potential PET-MAD and D3(BJ) (152 atoms): 9,216 s on 16 vCPUs (Intel Xeon).", "first guesses at the step's saddles with the learned potential PET-MAD and D3(BJ) (152 atoms): 810 s on 16 vCPUs (AMD EPYC).", "searches for saddles and their ends with a learned potential, and not DFT, 2 runs (152 atoms): 90 to 351 s each on one shared H100.", "relaxations with a learned potential, and not DFT, 2 runs (150 to 152 atoms): 38 to 47 s each on one shared H100.", "checks of the proposed structures with the learned potential PET-MAD and D3(BJ), 2 runs (152 atoms): 39 to 53 s each on 8 vCPUs (AMD EPYC, Intel Xeon).", "r²SCAN+rVV10 relaxation in VASP, with the learned potential PET-MAD choosing the steps, 10 runs (144 to 152 atoms): 585 to 1,087 s each on 32 vCPUs (AMD EPYC, Intel Xeon).", "r²SCAN+rVV10 single point in VASP, after a rough start in RPBE, 17 runs (144 to 152 atoms): 366 to 1,077 s each on 32 vCPUs (AMD EPYC, Intel Xeon).", "r²SCAN+rVV10 relaxation of a molecule in VASP, with the learned potential PET-MAD choosing the steps, 2 runs (2 to 8 atoms): 72 to 668 s each on 8 vCPUs (AMD EPYC).", "r²SCAN+rVV10 single point of a molecule in VASP, after a rough start in RPBE, 2 runs (2 to 8 atoms): 105 to 175 s each on 8 vCPUs (AMD EPYC).", "r²SCAN+rVV10 search for saddles and their ends in VASP, with the learned potential PET-MAD choosing the steps, 3 runs (152 atoms): 14,795 to 28,956 s each on 32 vCPUs (AMD EPYC).", "search for the lowest product with the learned potential PET-MAD and D3(BJ) (152 atoms): 723 s on 16 vCPUs (AMD EPYC).", "relaxations with the learned potential PET-MAD and D3(BJ) (150 atoms): 248 s on 16 vCPUs (AMD EPYC).", "rev-vdW-DF2 single point in VASP, after a rough start in RPBE, 9 runs (144 to 152 atoms): 506 to 1,043 s each on 16 vCPUs (AMD EPYC, Intel Xeon).", "RPBE single point in VASP, after a rough start in RPBE, 9 runs (144 to 152 atoms): 346 to 966 s each on 16 vCPUs (AMD EPYC).", "HSE06-D3(BJ) single point in VASP, after a rough start in RPBE, 9 runs (144 to 152 atoms): 1,379 to 3,357 s each on 32 vCPUs (AMD EPYC, Intel Xeon).", "rev-vdW-DF2 single point of a molecule in VASP, after a rough start in RPBE, 2 runs (2 to 8 atoms): 39 to 82 s each on 8 vCPUs (AMD EPYC, Intel Xeon).", "RPBE single point of a molecule in VASP, after a rough start in RPBE, 2 runs (2 to 8 atoms): 17 to 45 s each on 8 vCPUs (AMD EPYC, Intel Xeon).", "HSE06-D3(BJ) single point of a molecule in VASP, after a rough start in RPBE, 2 runs (2 to 8 atoms): 25 to 70 s each on 8 vCPUs (AMD EPYC, Intel Xeon).", "r²SCAN+rVV10 force constants by finite differences in VASP, 8 runs (144 to 152 atoms): 3,890 to 17,006 s each on 32 vCPUs (AMD EPYC, Intel Xeon).", "r²SCAN+rVV10 force constants by finite differences in VASP, 2 runs (2 to 8 atoms): 308 to 2,089 s each on 8 vCPUs (AMD EPYC, Intel Xeon)."]}